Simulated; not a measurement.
{"formula": "Sr2IrN", "space_group": "I-42d", "property": "optical response and colour of a metal", "method": {"name": "r²SCAN+rVV10", "program": "dft", "known_error": "In our tests on 21 metals, its reflectance near 633 nm missed the measured one by 4 percentage points in the median, but by 19 to 28 in copper, TiN and AuAl₂, and in an earlier test by 38 in VN."}, "notes": ["The spectrum is that of independent particles, without local fields or spin–orbit coupling. The free electrons' damping isn't calculated, but taken as 0.1 eV. The transitions between bands are smeared by 0.1 eV, and their lifetimes, which would smooth peaks and dips, are left out.", "The lowest plasmon is taken as the first energy at which ε₁ rises through zero with an ε₂ under 2, or under 5 if that zero is sharp. The strongest peak of energy loss can lie far higher."], "caution": "Some of these results are doubtful; see the notes after them.", "values": {"unscreened_plasma_energy_of_free_electrons_eV": 4.02, "least_unscreened_plasma_energy_over_polarisations_eV": 1.71, "polarisation_of_plasmon_and_onset": "along c", "lowest_plasmon_eV": 4.52, "interband_onset_eV": null, "width_of_clear_window_above_plasmon_eV": 0.0, "reflectance_percent": {"450 nm": 37, "550 nm": 43, "633 nm": 44, "650 nm": 44}, "permittivity_at_633_nm": {"ε1": -1.6, "ε2": 7.5}, "interband_ε2": {"0.5 eV": 16, "0.75 eV": 19, "1 eV": 14, "1.25 eV": 16, "1.5 eV": 7.9, "2 eV": 7.3, "3 eV": 4.3, "5 eV": 3.6}, "plasmonic_quality_−ε1/ε2_at_633_nm": 0.21, "colour_CIELAB": {"L*": 72, "a*": -3, "b*": 6, "C*": 7}, "sunlight_absorbed_by_an_opaque_piece_percent": 52, "daylight_through_a_10_nm_film_percent": 47, "width_of_hyperbolic_range_eV": 0.0, "absorption_of_a_small_sphere_in_water_um2_per_um3": {"400 to 700 nm": 27, "700 to 1350 nm": 10}, "mean_interband_ε2_from_800_to_2500_nm": 15}, "structure": {"cell": {"a": 10.594, "c": 3.776}, "sites": [["Sr", "8d", 0.4517, 0.25, 0.125], ["Ir", "4a", 0, 0, 0], ["N", "4b", 0, 0, 0.5]], "relaxed_in": "r²SCAN+rVV10", "starting_structure": "a calculated one from the Open Quantum Materials Database"}, "ground_state": {"method": "r²SCAN+rVV10", "program": "dft", "energy_above_hull_meV_per_atom": 35, "magnetic_order": "none"}, "notes_on_the_results": {"notes": ["A reflectance is a flat surface's at normal incidence, and the colour is that of its mirror reflection in daylight. They and ε are means over polarisations. The film is free-standing, and the sunlight is AM1.5G. The sphere is far smaller than the wavelength, and a value for a range is a mean over photon energy.", "The crystal is so anisotropic that the film is calculated from the whole tensor of ε, and not from its mean. The film's value is the daylight that passes through flat grains which are much wider than the wavelength, averaged over all their orientations, for unpolarised light that falls face on. A single crystal 10 nm thick would pass 45 to 53%, depending on its orientation. A film whose grains are far smaller than its thickness would pass 47%, by Bruggeman's effective medium. We haven't tested either model of the grains against a measured film, and grains of a size between them can give a value outside both.", "The free electrons' plasma energy is 4.02 eV (1.7 across c and 6.5 along c). The plasmon is given for light polarised along c, where the crystal conducts best. With the transitions between bands, the lowest plasmon lies at 4.52 eV, where that polarisation's ε₁ rises through zero and ε₂, with the free electrons' part, is 1.8. By axis, the lowest plasmons are: none under 8 eV (a zero at 0.51 eV is too damped) across c and 4.52 eV along c.", "For light polarised along c, the ε₂ of the transitions between bands is already over 1 at 0.3 eV, the lowest energy that is looked at, so no onset is given. It is over 1 at the plasmon, so no clear window, in which it would stay under 1, opens there.", "At 633 nm, by axis, ε is 3.0 + 6.9i across c and −11 + 8.7i along c. Depending on the polarisation, it reflects 30% across c and 71% along c, a contrast of 41 points.", "Between 0.5 and 5 eV, a small sphere of it in water absorbs with its most prominent peak at 3.53 eV, where its cross-section for each volume is 73 μm² per μm³ and ε is −2.8 + 2.3i for the polarisation that absorbs most. The sphere's plasmon needs ε₁ near −3.5 and a small ε₂.", "From 1.35 eV to 4.51 eV, ε₁ is negative for one polarisation and positive for another, and that is the widest of several such stretches. But to count as hyperbolic it has to be larger in size than ε₂ in both, and no such range is 0.05 eV wide. Within that stretch it comes nearest at 3.00 eV, where ε is 2.9 + 4.6i across c and −4.6 + 4.0i along c.", "Its free electrons move almost only along one direction. Such a metal often opens a gap by a Peierls distortion, which needs a larger cell or less symmetry than the relaxation allows.", "The remaining notes are on the crystal's structure and ground state.", "Another structure of this formula, one from Alexandria in space group P4/mmm, lies 28 meV per atom below the crystal."]}, "run_times": {"this_property": ["r²SCAN+rVV10 single point with independent-particle optics (8 atoms, 375 k-points, 133 bands, k·p interpolation between the k-points): 98 s on 4 vCPUs (AMD EPYC)."]}}